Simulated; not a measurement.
{"series": "Pt adatoms at steps of Pt", "what_changes": "the step", "about": "These values are gathered from the members' own records, and the series may have further members that aren't given here. A pair of members is compared in the methods that have both. The methods disagree on it if two put it in opposite orders, each by more than any stated margin, and it's otherwise too close to tell if one is within that margin. Signs are counted likewise. A percentage is null where the mean size is within the margin. Agreement between methods doesn't show that they're right.", "quantities": [{"quantity": "barrier for hopping along the step's foot, in eV", "methods_and_checks": ["Plane-wave PAW in the DFT code. Sites and paths were searched on a learned potential that was corrected to each member's first method, and were converged in every semilocal one, while any hybrid's values are single points. The steps lie only four to six rows apart, and wider terraces weren't tried. That, the slab's thinness and its k-mesh can each move a small value by a large part of itself. A barrier for hopping is the highest saddle on the lowest route that was found from the adatom's lowest site to a copy of it, less that site's energy. Against 5 measured barriers along steps, r²SCAN+rVV10's median error is 35% (0.27 eV), and against 10 measured Ehrlich–Schwoebel barriers it is 0.15 eV (120% of their mean size), with 0.68 eV the worst. PBEsol's are 39% and 136%, and RPBE's 30% and 98%. Always guessing the median measured value would err by 18% and 0.05 eV (44%), so both miss our marks. It was noticed afterwards that one measured descent probably counts from a trap at the step's brink. Counted so, r²SCAN+rVV10's median error falls to 0.10 eV (85%), which still misses. Real steps have kinks, at which descent can be easier."], "members": [{"member": "a B step (with a triangular microfacet) of Pt(111)", "note": "Its own record lists a doubt.", "PBEsol": 0.768, "r²SCAN+rVV10": 0.753, "RPBE": 0.613}, {"member": "a close-packed step of Pt(100)", "note": "Its own record lists a doubt.", "r²SCAN+rVV10": 0.721, "PBEsol": 0.759, "RPBE": 0.632}, {"member": "an A step (with a square microfacet) of Pt(111)", "note": "Its own record lists a doubt.", "PBEsol": 0.908, "r²SCAN+rVV10": 0.87, "RPBE": 0.786}], "agreement": {"margin": 0.02, "all methods": {"on_each_member's_sign": {"agree": 3, "disagree": 0}, "on_each_pair's_order": {"agree": 2, "disagree": 0, "too_close_to_tell": 1}}, "r²SCAN+rVV10 against PBEsol": {"on_each_member's_sign": {"agree": 3, "disagree": 0}, "on_each_pair's_order": {"agree": 2, "disagree": 0, "too_close_to_tell": 1}, "mean_difference": -0.0303, "mean_absolute_difference_as_percent_of_the_mean_size": 3.7, "mean_absolute_difference_in_changes_between_members_as_percent_of_their_mean_size": 15.4}, "RPBE against PBEsol": {"on_each_member's_sign": {"agree": 3, "disagree": 0}, "on_each_pair's_order": {"agree": 2, "disagree": 0, "too_close_to_tell": 1}, "mean_difference": -0.135, "mean_absolute_difference_as_percent_of_the_mean_size": 16.6, "mean_absolute_difference_in_changes_between_members_as_percent_of_their_mean_size": 22.1}}}, {"quantity": "Ehrlich–Schwoebel barrier, by a hop, in eV", "methods_and_checks": ["Plane-wave PAW in the DFT code. Sites and paths were searched on a learned potential that was corrected to each member's first method, and were converged in every semilocal one, while any hybrid's values are single points. The steps lie only four to six rows apart, and wider terraces weren't tried. That, the slab's thinness and its k-mesh can each move a small value by a large part of itself. An Ehrlich–Schwoebel barrier is the descent's saddle less that of the terrace's hop. Against 5 measured barriers along steps, r²SCAN+rVV10's median error is 35% (0.27 eV), and against 10 measured Ehrlich–Schwoebel barriers it is 0.15 eV (120% of their mean size), with 0.68 eV the worst. PBEsol's are 39% and 136%, and RPBE's 30% and 98%. Always guessing the median measured value would err by 18% and 0.05 eV (44%), so both miss our marks. It was noticed afterwards that one measured descent probably counts from a trap at the step's brink. Counted so, r²SCAN+rVV10's median error falls to 0.10 eV (85%), which still misses. Real steps have kinks, at which descent can be easier."], "members": [{"member": "a B step (with a triangular microfacet) of Pt(111)", "note": "Its own record lists a doubt.", "PBEsol": 0.161, "RPBE": 0.071}, {"member": "a close-packed step of Pt(100)", "note": "Its own record lists a doubt.", "r²SCAN+rVV10": 0.113, "PBEsol": 0.072, "RPBE": -0.01}, {"member": "an A step (with a square microfacet) of Pt(111)", "note": "Its own record lists a doubt.", "PBEsol": -0.085}]}, {"quantity": "Ehrlich–Schwoebel barrier, by exchange, in eV", "methods_and_checks": ["Plane-wave PAW in the DFT code. Sites and paths were searched on a learned potential that was corrected to each member's first method, and were converged in every semilocal one, while any hybrid's values are single points. The steps lie only four to six rows apart, and wider terraces weren't tried. That, the slab's thinness and its k-mesh can each move a small value by a large part of itself. An Ehrlich–Schwoebel barrier is the descent's saddle less that of the terrace's hop. Against 5 measured barriers along steps, r²SCAN+rVV10's median error is 35% (0.27 eV), and against 10 measured Ehrlich–Schwoebel barriers it is 0.15 eV (120% of their mean size), with 0.68 eV the worst. PBEsol's are 39% and 136%, and RPBE's 30% and 98%. Always guessing the median measured value would err by 18% and 0.05 eV (44%), so both miss our marks. It was noticed afterwards that one measured descent probably counts from a trap at the step's brink. Counted so, r²SCAN+rVV10's median error falls to 0.10 eV (85%), which still misses. Real steps have kinks, at which descent can be easier."], "members": [{"member": "a B step (with a triangular microfacet) of Pt(111)", "note": "Its own record lists a doubt.", "PBEsol": 0.199, "RPBE": 0.224}, {"member": "a close-packed step of Pt(100)", "note": "Its own record lists a doubt.", "r²SCAN+rVV10": -0.193, "PBEsol": -0.183, "RPBE": -0.087}, {"member": "an A step (with a square microfacet) of Pt(111)", "note": "Its own record lists a doubt.", "PBEsol": -0.196}]}, {"quantity": "energy at the step's foot, from the terrace, in eV", "methods_and_checks": ["Plane-wave PAW in the DFT code. Sites and paths were searched on a learned potential that was corrected to each member's first method, and were converged in every semilocal one, while any hybrid's values are single points. The steps lie only four to six rows apart, and wider terraces weren't tried. That, the slab's thinness and its k-mesh can each move a small value by a large part of itself. It is negative where the step's foot binds the adatom more strongly than the terrace does. It wasn't checked against measurements."], "members": [{"member": "a B step (with a triangular microfacet) of Pt(111)", "note": "Its own record lists a doubt."}, {"member": "a close-packed step of Pt(100)", "note": "Its own record lists a doubt.", "r²SCAN+rVV10": -0.17, "PBEsol": -0.191, "RPBE": -0.058}, {"member": "an A step (with a square microfacet) of Pt(111)", "note": "Its own record lists a doubt."}]}, {"quantity": "adsorption energy at the step's foot, in eV", "methods_and_checks": ["Plane-wave PAW in the DFT code. Sites and paths were searched on a learned potential that was corrected to each member's first method, and were converged in every semilocal one, while any hybrid's values are single points. The steps lie only four to six rows apart, and wider terraces weren't tried. That, the slab's thinness and its k-mesh can each move a small value by a large part of itself. An adsorption energy is from the clean slab and the free atom, and is negative where the atom binds. Against 26 measured adsorption energies of metal atoms, nearly all on metals, r²SCAN+rVV10's median error is 26% (0.53 eV; always guessing the measured median gives 15%), and it binds too strongly in 21. That misses our mark of 10%."], "members": [{"member": "a B step (with a triangular microfacet) of Pt(111)", "note": "Its own record lists a doubt.", "PBEsol": -5.833, "r²SCAN+rVV10": -5.567, "RPBE": -4.355}, {"member": "a close-packed step of Pt(100)", "note": "Its own record lists a doubt.", "r²SCAN+rVV10": -5.746, "PBEsol": -6.018, "RPBE": -4.551}, {"member": "an A step (with a square microfacet) of Pt(111)", "note": "Its own record lists a doubt.", "PBEsol": -6.033, "r²SCAN+rVV10": -5.754, "RPBE": -4.576}], "agreement": {"margin": 0.02, "all methods": {"on_each_member's_sign": {"agree": 3, "disagree": 0}, "on_each_pair's_order": {"agree": 2, "disagree": 0, "too_close_to_tell": 1}}, "r²SCAN+rVV10 against PBEsol": {"on_each_member's_sign": {"agree": 3, "disagree": 0}, "on_each_pair's_order": {"agree": 2, "disagree": 0, "too_close_to_tell": 1}, "mean_difference": 0.272, "mean_absolute_difference_as_percent_of_the_mean_size": 4.6, "mean_absolute_difference_in_changes_between_members_as_percent_of_their_mean_size": 6.5}, "RPBE against PBEsol": {"on_each_member's_sign": {"agree": 3, "disagree": 0}, "on_each_pair's_order": {"agree": 2, "disagree": 0, "too_close_to_tell": 1}, "mean_difference": 1.47, "mean_absolute_difference_as_percent_of_the_mean_size": 24.6, "mean_absolute_difference_in_changes_between_members_as_percent_of_their_mean_size": 10.5}}}]}